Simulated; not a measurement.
{"formula": "C11H12NO5P", "space_group": "P2_1", "property": "refractive index and optical absorption", "method": {"name": "r²SCAN+rVV10 by independent particles, moved to HSE06's gap, without excitons, local fields, phonons or spin–orbit coupling", "program": "dft", "known_error": "In our tests on three crystals of molecules or rare-gas atoms the refractive index was 6 to 9% too high, partly because their relaxed cells are denser than the measured ones."}, "notes": ["Local fields, which are strong in a molecule or a molecular ion, would lower the index most along its bonds, and can halve the birefringence, though they hardly changed a carbonate's.", "The onsets rest on HSE06's gap, which is too narrow in such crystals, and leave out excitons, which lower a real edge and so take back much of that error, or reverse it. In our two tests, that gap lay 0.3 and 0.4 eV above the measured edge of absorption.", "Coordinates of k are in the reciprocal axes of the conventional cell.", "The remaining notes are on the crystal's structure and ground state.", "In a crystal of molecules, the gap in r²SCAN+rVV10 was typically 35 to 45% narrower than by G₀W₀ in our tests."], "values": {"refractive_index_at_long_wavelengths": 1.68, "electronic_permittivity": 2.84, "refractive_index_at_589_nm": 1.71, "refractive_index_at_589_nm_by_polarisation": {"at 10° from c": 1.58, "along b": 1.76, "at 20° from a": 1.78}, "birefringence_at_long_wavelengths": 0.187, "birefringence_at_589_nm": 0.203, "abbe_number": 34, "onset_of_direct_absorption_at_1_per_μm_eV": 4.62, "onset_above_band_gap_eV": 0.12, "onset_of_direct_absorption_at_10_per_μm_eV": 5.15, "direct_absorption_at_589_nm_per_μm": 0, "efficiency_of_an_ideal_solar_cell_0.5_μm_thick_by_direct_absorption_percent": 0.0}, "structure": {"cell": {"a": 6.138, "b": 10.006, "c": 9.225, "beta": 99.51}, "sites": [["C", "2a", 0.0069, 0, 0.4059], ["C", "2a", 0.0929, 0.1356, 0.3639], ["C", "2a", 0.0992, 0.7118, 0.7226], ["C", "2a", 0.0949, 0.0593, 0.8512], ["C", "2a", 0.127, 0.5945, 0.1845], ["C", "2a", 0.1865, 0.7259, 0.1601], ["C", "2a", 0.1697, 0.2839, 0.9332], ["C", "2a", 0.189, 0.2068, 0.5067], ["C", "2a", 0.1802, 0.9238, 0.8249], ["C", "2a", 0.2458, 0.1563, 0.9113], ["C", "2a", 0.2739, 0.114, 0.2699], ["H", "2a", 0.0762, 0.4464, 0.6906], ["H", "2a", 0.0625, 0.22, 0.576], ["H", "2a", 0.1075, 0.5131, 0.5159], ["H", "2a", 0.1629, 0.66, 0.8255], ["H", "2a", 0.2336, 0.7229, 0.6596], ["H", "2a", 0.2508, 0.5223, 0.2305], ["H", "2a", 0.2093, 0.054, 0.1734], ["H", "2a", 0.2588, 0.3034, 0.4845], ["H", "2a", 0.2841, 0.3607, 0.9818], ["H", "2a", 0.3571, 0.7576, 0.1901], ["H", "2a", 0.3364, 0.2094, 0.2366], ["H", "2a", 0.4189, 0.1311, 0.941], ["P", "2a", 0.4303, 0.9888, 0.5136], ["O", "2a", 0.0225, 0.8424, 0.7567], ["O", "2a", 0.1884, 0.9176, 0.4753], ["O", "2a", 0.3656, 0.1271, 0.5889], ["O", "2a", 0.3724, 0.8913, 0.8575], ["O", "2a", 0.4605, 0.042, 0.3515], ["N", "2a", 0.0427, 0.8194, 0.1021]], "relaxed_in": "r²SCAN+rVV10", "starting_structure": "a measured one from the Crystallography Open Database"}, "ground_state": {"method": "r²SCAN+rVV10", "program": "dft", "energy_above_hull_meV_per_atom": 305, "magnetic_order": "none"}, "notes_on_the_results": {"notes": ["Every transition is moved up by 1.12 eV, which makes the least direct gap 4.60 eV, as in HSE06. The band gap in HSE06 is 4.50 eV, and without phonons nothing is absorbed between the two.", "The transition across r²SCAN+rVV10's least direct gap, at the zone-boundary point k = (0.5, 0, −0.5), is weak: its Kane energy 2|p|²/m is 0.09 eV, as a mean over polarisations. That is summed over the 2 transitions within about 0.03 eV of the lowest. The first transition at that point whose mean Kane energy is 1 eV or more lies 1.38 eV higher.", "Some polarisation reaches 1 per μm at 4.60 eV, and at 4.71 eV all of them do, a spread of 0.11 eV. The first polarisation lies at 37° from c and the last along b, 90° apart.", "Up to 12 eV, the mean ε₂, smoothed by 0.1 eV, has peaks of 1.2 at 5.4 eV, 3.4 at 6.1 eV and 2.1 at 7.3 eV.", "The remaining notes are on the crystal's structure and ground state.", "Its volume ends 9% smaller than in the measured structure from which it began. The calculation leaves out thermal and zero-point expansion."]}, "run_times": {"this_property": ["HSE06 single point with band energies (60 atoms, 12 k-points, bands at 8 k-points): 29 s on 16 vCPUs (AMD EPYC).", "r²SCAN+rVV10 single point with independent-particle optics (60 atoms, 36 k-points, 236 bands, k·p interpolation between the k-points): 97 s on 16 vCPUs (Intel Xeon).", "r²SCAN+rVV10 single point with independent-particle optics (60 atoms, 36 k-points, 1 k-point for the optics, 83 empty bands): 57 s on 16 vCPUs (Intel Xeon).", "Together these used 49 vCPU-minutes."]}}